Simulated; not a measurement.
{"formula": "MgZr5N6", "space_group": "C2/m", "property": "Bader charges", "method": {"name": "r²SCAN, with Bader's analysis of the density", "program": "our DFT code", "known_error": "In our tests on over 100 crystals, our DFT code's and VASP's mean charges of an element differed by 0.01 e in the median, and by about 0.3 e at most, in perchlorates, where our DFT code's match a calculation with all the electrons."}, "notes": ["A Bader charge is not an oxidation state: in a salt it's usually smaller, and in an alloy it also counts how the atoms share the space.", "Our own script averages the atoms' charges, and gives any maximum of the density on a bond between two like atoms of a non-metal or metalloid to those atoms.", "Electrons between the atoms, as in an electride, count as an atom's unless the density has a maximum there."], "structure": {"cell": {"a": 5.576, "b": 9.67, "c": 5.575, "beta": 109.55}, "sites": [["Mg", "2a", 0, 0, 0], ["Zr", "2d", 0, 0.5, 0.5], ["Zr", "4g", 0, 0.3342, 0], ["Zr", "4h", 0, 0.1628, 0.5], ["N", "4i", 0.2463, 0, 0.7557], ["N", "8j", 0.2479, 0.1648, 0.2499]], "relaxed_in": "r²SCAN", "starting_structure": "a calculated one from the Alexandria database"}, "values": {"mean_charges_e": {"Mg": 1.73, "Zr": 2.05, "N": -1.99}, "mean_basin_volumes_Å3": {"Mg": 4.7, "Zr": 11.3, "N": 13.4}}, "ground_state": {"method": "r²SCAN", "program": "our DFT code", "energy_above_hull_meV_per_atom": 17, "magnetic_order": "none"}, "run_times": {"this_property": ["Our DFT code, r²SCAN single point with Bader charges (12 atoms, 600 k-points): 13 s on 16 vCPUs (AMD EPYC)."]}}